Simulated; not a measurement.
{"formula": "La3Al2TiO9", "space_group": "C2/m", "property": "orbital make-up of the electronic states", "method": {"name": "r²SCAN+U (U = 1.4 eV on Ti), with Löwdin's projections of the states", "program": "our DFT code", "known_error": "In our tests on eleven compounds of Cr to Ni, VASP's U, which acts on other orbitals than our DFT code's, gave the d states 1 to 9 points more of the valence edge, in one made the lowest empty state another band's, and moved the d states' centre up by up to 0.4 eV and the anion's p down by up to 0.6 in the five where those were compared, while another choice of orbitals often changes a share by 10 to 60% of itself."}, "notes": ["Our DFT code projects the states on free atoms' orbitals, made orthogonal by Löwdin's method, and our own script averages over energy, so counts and shares are approximate.", "A shell's centre is the mean energy of the middle 80% of its filled states, over all its element's atoms, and its marks are the means around their 10% and 90% points. Its count includes its share of the bonds, so a formally empty shell has one too.", "What a shell has below the lowest energy that is counted, as in the 2s bands of N, O and F, is left out, so its count can be short.", "Energies are from the valence-band top, and states are counted down to −12 eV. A shell may have gaps between its marks, so its centre is a mean and needn't be a level. Weight in a distant band can pull a mark far out, and the centre too.", "The U lowers the filled states of the shell that it acts on and raises the empty ones, so these figures depend on its size.", "The shares of the highest filled and the lowest empty state are means over any states that are degenerate with them. Those within 0.3 eV can differ, since a flatter band nearby can outweigh that state.", "The rest of the states lies in shells that aren't named, such as most elements' outer s, or in no orbital, as between the atoms. Most metals' empty p shells aren't projected on, so their neighbours' counts and shares take in part of that weight.", "The d shell of La is wide enough to take in part of the neighbours' states, so its weight in the filled states can be too high.", "The f shell of La is empty in the free atom, so its count is mixed in from other states, and its weight in the filled states depends much on the projection.", "r²SCAN puts the empty f levels of La too low, so their share of the lowest empty states can be too high.", "The remaining notes are on the crystal's structure and ground state.", "r²SCAN+U can choose the wrong magnetic order, or give one to a crystal that really has none.", "A U can give moments to a compound with one d electron that really has none, as it does the metal SrVO₃, and VO₂, whose ions really pair.", "With a U, an order of the d orbitals can distort a crystal far more than it really does."], "caution": "The crystal's structure or ground state is in some doubt; see the notes after the results.", "structure": {"cell": {"a": 9.456, "b": 5.38, "c": 6.712, "beta": 90.16}, "sites": [["La", "2a", 0, 0, 0], ["La", "4i", 0.3346, 0, 0.6716], ["Al", "4i", 0.3332, 0, 0.1612], ["Ti", "2c", 0, 0, 0.5], ["O", "2b", 0, 0.5, 0], ["O", "4e", 0.25, 0.25, 0], ["O", "4i", 0.1744, 0, 0.3267], ["O", "8j", 0.0842, 0.2547, 0.6781]], "relaxed_in": "r²SCAN+U (U = 1.4 eV on Ti)", "starting_structure": "a calculated one from the Alexandria database"}, "values": {"filled_shells": {"La 5d": {"electrons_per_atom": 1.1, "centre_eV": -5.72, "lower_mark_eV": -7.4, "upper_mark_eV": -4.0}, "La 4f": {"electrons_per_atom": 0.2, "centre_eV": -4.62, "lower_mark_eV": -6.8, "upper_mark_eV": -2.3}, "Al 3p": {"electrons_per_atom": 0.6, "centre_eV": -6.94, "lower_mark_eV": -8.2, "upper_mark_eV": -5.1}, "Ti 3d": {"electrons_per_atom": 2.1, "centre_eV": -4.09, "lower_mark_eV": -7.3, "upper_mark_eV": -0.1}, "O 2p": {"electrons_per_atom": 5.0, "centre_eV": -5.29, "lower_mark_eV": -7.5, "upper_mark_eV": -3.6}}, "shares_within_0.3_eV_of_the_valence_band_top_percent": {"Ti 3d": 72, "O 2p": 16, "La 5d": 5, "La 4f": 5, "the rest": 1}, "shares_within_0.3_eV_of_the_conduction_band_bottom_percent": {"La 5d": 81, "La 4f": 8, "Ti 3d": 4, "O 2p": 1, "the rest": 6}, "shares_of_the_highest_filled_state_percent": {"Ti 3d": 72, "O 2p": 18, "La 4f": 5, "La 5d": 4, "the rest": 1}, "shares_of_the_lowest_empty_state_percent": {"La 5d": 93, "Ti 3d": 1, "the rest": 6}}, "ground_state": {"method": "r²SCAN+U", "program": "our DFT code", "energy_above_hull_meV_per_atom": 37, "magnetic_order": "antiferromagnetic"}, "notes_on_the_results": {"notes": ["The remaining notes are on the crystal's structure and ground state.", "The crystal's relaxation began in space group P-3m1 with 15 atoms in the primitive cell, and didn't keep that symmetry.", "The electrons with a U may settle in several states, and this is the lowest that a search found in this cell."]}, "run_times": {"this_property": ["Our DFT code, r²SCAN+U single point with density of states (30 atoms, 6×6×6 k-mesh, 12×12×12 k-mesh for the density of states, spin-polarised): 4.6 min on 16 vCPUs (AMD EPYC)."]}}